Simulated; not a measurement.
{"formula": "V12MnGa3", "space_group": "Pmmm", "property": "relaxed structure and formation energy", "method": {"name": "r²SCAN", "program": "dft", "known_error": "On magnetic metals in our tests, it missed measured formation enthalpies by 0.08 eV per atom and volumes by 2% on average. Its competing phases and elements may have used any of our builds. Put on one zero, their energies agreed within 0.13 meV per atom in nine of ten, but about one magnetic run in fifty ended in another state."}, "notes": ["A learned potential took the relaxation's first steps, and DFT finished it. No distortion of lower symmetry was looked for, except any that an order of spins or orbitals brings, so the crystal may be unstable against one.", "The hull is built from a list of measured and predicted phases of these elements, in the same method. Most of those were relaxed by a learned potential and then loosely by DFT, which in a few left the potential's cell as it was.", "In our tests the cohesive energies of 22 transition metals missed by 0.4 eV per atom on average, and a compound carries its elements' errors in proportion.", "The states at the Fermi level are averaged over about 0.1 eV.", "A label such as V1 counts that element's sites, in the structure's order.", "The formation energy is relative to bcc V, antiferromagnetic δ-Mn (lower in r²SCAN than its usual form) and α-Ga.", "Our list of phases has no other structure of this formula, so none was compared.", "r²SCAN can give a metal moments that are too large, or that the real one lacks, and can choose the wrong order."], "values": {"formation_energy_eV_per_atom": -0.206, "energy_above_hull_meV_per_atom": 32, "cohesive_energy_eV_per_atom": 4.44, "band_gap_eV": 0.0, "states_at_fermi_level_per_eV_per_atom": 0.88, "unenhanced_sommerfeld_coefficient_mJ_per_K2_per_mol_of_atoms": 2.08, "density_g_per_cm3": 6.83, "volume_Å3_per_atom": 13.31, "magnetic_order": "ferrimagnetic", "kind_of_order_is_decided_in_this_method": true, "net_moment_μB_per_formula_unit": 3.31, "dimensions_of_bonding": 3, "is_polar": false, "nearest_neighbours_Å": {"V–V": 2.27, "V–Mn": 2.6, "V–Ga": 2.65}, "neighbours": {"V1 and V3": "10 V (2 at 2.27 to 2.42 and 8 at 2.87 to 2.90 Å), 2 Mn at 2.62 to 2.64 Å and 2 Ga at 2.66 to 2.68 Å", "V2 and V4": "10 V (2 at 2.35 to 2.41 and 8 at 2.89 to 2.95 Å) and 4 Ga at 2.65 Å", "V5": "10 V (2 at 2.31 to 2.44 and 8 at 2.87 to 2.95 Å), 1 Mn at 2.60 Å and 3 Ga (2 at 2.66 and 1 at 2.67 Å)", "Mn": "12 V (4 at 2.60, 4 at 2.62 and 4 at 2.64 Å) [distorted icosahedron]", "Ga1 and Ga2": "12 V at 2.65 to 2.68 Å [icosahedron]"}, "lowest_mixture_of_other_formulas": [{"formula": "V3Ga", "space_group": "Fm-3m", "share_of_atoms": 0.625, "formation_energy_eV_per_atom": -0.278, "structure_is_from": "our own calculations"}, {"formula": "V7Ga", "space_group": "F4_132", "share_of_atoms": 0.25, "formation_energy_eV_per_atom": -0.147, "structure_is_from": "our own calculations"}, {"formula": "VMn", "space_group": "Pm-3m", "share_of_atoms": 0.125, "formation_energy_eV_per_atom": -0.224, "structure_is_from": "the Materials Project"}], "energy_above_that_mixture_meV_per_atom": 32}, "structure": {"cell": {"a": 4.726, "b": 4.755, "c": 9.474}, "sites": [["V", "2i", 0.2565, 0, 0], ["V", "2j", 0.251, 0, 0.5], ["V", "2r", 0, 0.5, 0.1195], ["V", "2r", 0, 0.5, 0.3728], ["V", "4v", 0.5, 0.2569, 0.2457], ["Mn", "1f", 0.5, 0.5, 0], ["Ga", "1h", 0.5, 0.5, 0.5], ["Ga", "2q", 0, 0, 0.2498]], "relaxed_in": "r²SCAN", "before_relaxation": {"source": "a calculated one from the Alexandria database", "space_group": "Pmmm", "cell": {"a": 4.74, "b": 4.759, "c": 9.502}, "sites": [["V", "2i", 0.2574, 0, 0], ["V", "2j", 0.2479, 0, 0.5], ["V", "2r", 0, 0.5, 0.1174], ["V", "2r", 0, 0.5, 0.3708], ["V", "4v", 0.5, 0.2579, 0.2415], ["Mn", "1f", 0.5, 0.5, 0], ["Ga", "1h", 0.5, 0.5, 0.5], ["Ga", "2q", 0, 0, 0.2495]]}}, "notes_on_the_results": {"notes": ["The relaxed crystal is itself among the listed phases, one from Alexandria."]}, "run_times": {"relaxation_and_ground_state": ["The learned potential PET-OMat, first guess at the structure, which DFT may not use (16 atoms): 7 s on 4 vCPUs (Intel Xeon).", "r²SCAN single point (16 atoms, 48 k-points, spin-polarised): 76 s on 4 vCPUs (AMD EPYC).", "r²SCAN single point (16 atoms, 180 k-points, spin-polarised, light settings): 4.2 min on 16 vCPUs (AMD EPYC).", "r²SCAN relaxation, 3 runs (spin-polarised): from 32 s (16 atoms, 180 k-points, 7 steps) to 2.1 min (32 atoms, 98 k-points, 6 steps) on 16 vCPUs (AMD EPYC), summing to 3.6 min.", "r²SCAN single point (16 atoms, 216 k-points, light settings): 22 s on 4 vCPUs (AMD EPYC).", "r²SCAN single point, 67 runs (spin-polarised): from 13 s (16 atoms, 216 k-points, light settings) to 2.0 min (32 atoms, 224 k-points) on 16 vCPUs, summing to 35 min.", "r²SCAN single point with band energies (16 atoms, 448 k-points, bands at 207 k-points, spin-polarised): 74 s on 16 vCPUs (AMD EPYC).", "Together these used 12 vCPU-hours."]}}